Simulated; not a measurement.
{"formula": "Sr4Hf3TiO12", "space_group": "P-1", "property": "elastic stiffness", "method": {"name": "r²SCAN, from the stresses under strains of about 1% with the atoms relaxed, at 0 K", "program": "dft", "known_error": "In our tests of r²SCAN on semiconductors and insulators without moments, the bulk modulus was typically 6% from the measured one (167 crystals), and the shear modulus 4%, mostly too high (57)."}, "notes": ["The constants are the independent ones, in Voigt's notation, with x along a and y in the plane of a and b.", "The first three moduli are a polycrystal's, as Hill's means of Reuss's and Voigt's bounds, and they give the sound speeds and the Debye temperature. The hydrostatic bulk modulus is a single crystal's, in the limit of zero pressure. The minimum conductivity is Cahill's estimate of what vibrations alone would carry in the same solid fully disordered, at high temperature, and isn't the crystal's.", "An elastically stable crystal can still have unstable vibrations.", "The values leave out spin–orbit coupling.", "The remaining notes are on the crystal's structure and ground state.", "In a wide-gap oxide of Ti, V, Nb, Ta, Mo or W, the gap in r²SCAN is typically 0 to 15% below the measured edge of absorption, by our tests."], "values": {"bulk_modulus_GPa": 170, "shear_modulus_GPa": 93.9, "young_modulus_GPa": 238, "poisson_ratio": 0.27, "elastically_stable": true, "elastic_constants_GPa": {"C11": 285, "C12": 112, "C13": 101, "C22": 295, "C23": 109, "C33": 310, "C44": 98.9, "C55": 99.6, "C66": 83.6, "C14": -1.2, "C15": -6.9, "C16": -1.9, "C24": -1.4, "C25": 0.1, "C26": 0.5, "C34": 1.1, "C35": -7.2, "C36": 4.5, "C45": 0.2, "C46": -1.5, "C56": -0.1}, "density_g_per_cm3": 7.07, "hydrostatic_bulk_modulus_GPa": 170, "bulk_modulus_bounds_GPa": [170, 170], "shear_modulus_bounds_GPa": [93.6, 94.3], "universal_anisotropy_index": 0.04, "bulk_over_shear_modulus": 1.81, "young_moduli_along_x_y_z_GPa": [229, 233, 254], "linear_compressibilities_along_x_y_z_per_TPa": [2.1, 1.9, 1.88], "longitudinal_sound_speed_km_per_s": 6.47, "transverse_sound_speed_km_per_s": 3.65, "mean_sound_speed_km_per_s": 4.06, "debye_temperature_K": 511, "minimum_lattice_thermal_conductivity_W_per_m_K": 1.4}, "structure": {"cell": {"a": 5.714, "b": 5.716, "c": 8.1, "alpha": 90.03, "beta": 90.09, "gamma": 89.94}, "sites": [["Sr", "2i", 0.0183, 0.5019, 0.7429], ["Sr", "2i", 0.4837, 1.0018, 0.2575], ["Hf", "1a", 0, 0, 0], ["Hf", "1b", 0, 0, 0.5], ["Hf", "1e", 0.5, 0.5, 0], ["Ti", "1h", 0.5, 0.5, 0.5], ["O", "2i", 0.0123, 0.9411, 0.251], ["O", "2i", 0.2053, 0.2952, 0.0282], ["O", "2i", 0.2434, 0.2693, 0.4732], ["O", "2i", 0.2693, 0.7561, 0.529], ["O", "2i", 0.2952, 0.7946, 0.9691], ["O", "2i", 0.5064, 0.5541, 0.2579]], "relaxed_in": "r²SCAN", "starting_structure": "a calculated one from the Materials Project"}, "ground_state": {"method": "r²SCAN", "program": "dft", "energy_above_hull_meV_per_atom": 12, "magnetic_order": "none"}, "run_times": {"this_property": ["r²SCAN relaxation in a fixed cell for the elastic constants, 5 runs (20 atoms, 72 k-points): from 49 s (5 steps) to 4.2 min (4 steps) on 4 vCPUs, summing to 12 min.", "r²SCAN relaxation in a fixed cell for the elastic constants, 8 runs (20 atoms, 72 k-points): from 13 s (4 steps) to 49 s (5 steps) on 16 vCPUs, summing to 3.2 min.", "Together these used 98 vCPU-minutes."]}}